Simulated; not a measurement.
{"formula": "TiNbCrIr", "space_group": "F-43m", "property": "Bader charges", "method": {"name": "r²SCAN, with Bader's analysis of the density", "program": "our DFT code", "known_error": "In our tests on over 100 crystals, our DFT code's and VASP's mean charges of an element differed by 0.01 e in the median, and by about 0.3 e at most, in perchlorates, where our DFT code's match a calculation with all the electrons."}, "notes": ["A Bader charge is not an oxidation state: in a salt it's usually smaller, and in an alloy it also counts how the atoms share the space.", "Our own script averages the atoms' charges, and gives any maximum of the density on a bond between two like atoms of a non-metal or metalloid to those atoms.", "Electrons between the atoms, as in an electride, count as an atom's unless the density has a maximum there.", "The values leave out spin–orbit coupling.", "The remaining notes are on the crystal's structure and ground state.", "r²SCAN puts the magnetic metals Cr, Fe and Co too low in energy beside many of their compounds, so one that has been made can seem unstable, most of all where that element is among its competing phases."], "values": {"mean_charges_e": {"Ti": 1.39, "Nb": 1.0, "Cr": -0.1, "Ir": -2.29}, "mean_basin_volumes_Å3": {"Ti": 9.4, "Nb": 13.5, "Cr": 13.4, "Ir": 23.1}}, "structure": {"cell": {"a": 6.192}, "sites": [["Ti", "4a", 0, 0, 0], ["Nb", "4b", 0.5, 0.5, 0.5], ["Cr", "4c", 0.25, 0.25, 0.25], ["Ir", "4d", 0.75, 0.75, 0.75]], "relaxed_in": "r²SCAN", "starting_structure": "a calculated one from the Alexandria database"}, "ground_state": {"method": "r²SCAN", "program": "our DFT code", "energy_above_hull_meV_per_atom": 104, "magnetic_order": "none"}, "run_times": {"this_property": ["Our DFT code, r²SCAN single point with Bader charges (4 atoms, 15×15×15 k-mesh): 16 s on 4 vCPUs (AMD EPYC)."]}}